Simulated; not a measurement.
{"formula": "RbPuF5", "space_group": "C2/c", "property": "refractive index and optical absorption", "method": {"name": "r²SCAN by independent particles, moved to HSE06's gap, without excitons, local fields, phonons or spin–orbit coupling", "program": "dft", "known_error": "We have no test on magnets, and in our tests on 54 other crystals with direct gaps over 1.2 eV, it missed the refractive index measured below the gap by 3% on average."}, "notes": ["Spin–orbit coupling, which is left out, splits a partly filled f shell, and may change the gap and this spectrum markedly.", "The onsets share the error of HSE06's gap. We have no test on such magnets, and in our tests on four magnetic dioxides of actinides HSE06 missed the measured gap by 0.3 eV on average.", "The remaining notes are on the crystal's structure and ground state.", "A partly filled 5f shell has several states in r²SCAN, and a calculation can end in one that is up to 0.1 eV per atom above the lowest, with another gap and another ranking of the magnetic orders.", "r²SCAN puts the filled 5f levels of plutonium too high and the empty ones too low, so the real gap may be much wider than r²SCAN's, as it was by 1.5 to 2 eV in our tests of three dioxides.", "With spin–orbit coupling a gap in r²SCAN is usually too narrow, so it needn't be nearer the real one than the gap without.", "r²SCAN can choose the wrong magnetic order, or give one to a crystal that really has none."], "caution": "Some of these results are doubtful; see the notes after them.", "structure": {"cell": {"a": 10.508, "b": 7.776, "c": 8.943, "beta": 112.82}, "sites": [["Rb", "4e", 0, 0.4722, 0.25], ["Pu", "4a", 0, 0, 0], ["F", "4e", 0, 0.0563, 0.25], ["F", "8f", 0.0022, 0.2726, 0.9778], ["F", "8f", 0.2164, -0.004, 0.6098]], "relaxed_in": "r²SCAN", "starting_structure": "a calculated one from the Alexandria database"}, "values": {"refractive_index_at_long_wavelengths": 1.4, "electronic_permittivity": 1.95, "refractive_index_at_589_nm": 1.41, "refractive_index_at_589_nm_by_polarisation": {"at 9° from c": 1.38, "along b": 1.41, "nearly perpendicular to the bc plane": 1.43}, "birefringence_at_long_wavelengths": 0.049, "birefringence_at_589_nm": 0.049, "abbe_number": 61, "onset_of_direct_absorption_at_1_per_μm_eV": 3.85, "onset_above_band_gap_eV": 0.09, "onset_of_direct_absorption_at_10_per_μm_eV": 7.44, "direct_absorption_at_589_nm_per_μm": 0, "efficiency_of_an_ideal_solar_cell_0.5_μm_thick_by_direct_absorption_percent": 0.1}, "ground_state": {"method": "r²SCAN", "program": "dft", "energy_above_hull_meV_per_atom": 97, "magnetic_order": "ferromagnetic", "kind_of_order_is_decided_in_this_method": false}, "notes_on_the_results": {"notes": ["Every transition is moved up by 2.46 eV, which makes the least direct gap 3.77 eV, as in HSE06. That is also its band gap, to within 0.02 eV.", "The transition across r²SCAN's least direct gap, at Γ, is forbidden or nearly so: its Kane energy 2|p|²/m is under 0.01 eV. No transition at that point up to 3.0 eV higher has a mean Kane energy of 1 eV.", "Some polarisation reaches 1 per μm at 3.83 eV, and each has done so by 6.63 eV. But they don't all reach it at once until 7.16 eV.", "Up to 11 eV, the mean ε₂, smoothed by 0.1 eV, has 5 peaks, of which the lowest in energy and the most prominent are 0.33 at 7.5 eV, 1.9 at 9.2 eV, 1.5 at 9.8 eV and 1.1 at 10.5 eV.", "The shift exceeds the gap that it corrects, so the strength of the absorption near the edge is uncertain. Where that absorption is strong, the index is uncertain too, even at long wavelengths. In a magnet one shift for all transitions is crude, and those within an ion's own shell, which colour many such crystals, are missing. With Pu, spin–orbit coupling could lower the edge by anything from almost nothing to about 1.2 eV, and no value from this spectrum is corrected for that. If p, d or f levels of Pu form a band edge, spin–orbit coupling mixes them, which can brighten a weak or forbidden transition, though not one that parity forbids, and can shrink the spread between polarisations. r²SCAN misplaces the f levels of Pu, so the transitions from or to them are unreliable.", "The remaining notes are on the crystal's structure and ground state.", "The ground state's moments on plutonium are the spins alone, without the orbital moments that spin–orbit coupling brings. The real moments on plutonium, and their order, may be quite different, or they may vanish.", "The magnetic order is undecided, since the lowest states are too close to rank with confidence.", "The gap depends on the order: in r²SCAN and on the same k-points, another state, with opposed spins and no net moment, has a gap that is 0.07 eV wider."]}, "run_times": {"this_property": ["HSE06 single point with band energies, 2 runs (14 atoms, 30 k-points, bands at 4 k-points, spin-polarised): 8.2 to 13 min each on 16 vCPUs.", "PBEsol+U single point, 2 runs (14 atoms, 9 k-points, spin-polarised): 13 to 19 s each on 4 vCPUs (AMD EPYC).", "PBEsol+U search for the lowest filling of the orbitals (14 atoms, 9 k-points, spin-polarised, light settings): 54 s on 4 vCPUs (AMD EPYC).", "r²SCAN single point with independent-particle optics, 2 runs (14 atoms, 144 k-points, spin-polarised): 1.7 min (1 k-point for the optics, 45 empty bands) and 7.5 min (87 empty bands, k·p interpolation between the k-points) on 16 vCPUs (AMD EPYC).", "Together these used 8.2 vCPU-hours."]}}